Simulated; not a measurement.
{"formula": "Ag2NiVSe4", "space_group": "P-42m", "property": "relaxed structure and formation energy", "method": {"name": "r²SCAN+rVV10", "program": "dft", "known_error": "On compounds with a large volume per atom in our tests, it missed measured formation enthalpies by 0.06 eV per atom and volumes by 1.7% on average. Its competing phases and elements may have used any of our builds. Put on one zero, their energies agreed within 0.13 meV per atom in nine of ten, but about one magnetic run in fifty ended in another state."}, "notes": ["A learned potential took the relaxation's first steps, and DFT finished it. No distortion of lower symmetry was looked for, except any that an order of spins or orbitals brings, so the crystal may be unstable against one.", "The hull is built from a list of measured and predicted phases of these elements, in the same method. Most of those were relaxed by a learned potential and then loosely by DFT, which in a few left the potential's cell as it was.", "In our tests the cohesive energies of 22 transition metals missed by 0.4 eV per atom on average, and a compound carries its elements' errors in proportion.", "Our list of phases has no other structure of this formula, so none was compared.", "Its gap is called direct or indirect in the zone of the magnetic cell, which is 4 times as large as the crystal's primitive cell and folds its bands.", "r²SCAN's large moments can open a gap in a chalcogenide or pnictide of Fe, Co or Ni that is really a metal, as FeSe is, though a real gap may also be over twice as wide.", "r²SCAN+rVV10 can choose the wrong magnetic order, or give one to a crystal that really has none."], "structure": {"cell": {"a": 6.012, "c": 5.58}, "sites": [["Ag", "2e", 0.5, 0, 0], ["Ni", "1b", 0.5, 0.5, 0.5], ["V", "1d", 0.5, 0.5, 0], ["Se", "4n", 0.2782, 0.2782, 0.2603]], "relaxed_in": "r²SCAN+rVV10", "before_relaxation": {"source": "a calculated one from the Open Quantum Materials Database", "space_group": "P-42m", "cell": {"a": 6.091, "c": 5.648}, "sites": [["Ag", "2e", 0.5, 0, 0], ["Ni", "1b", 0.5, 0.5, 0.5], ["V", "1d", 0.5, 0.5, 0], ["Se", "4n", 0.2813, 0.2813, 0.2598]]}}, "values": {"formation_energy_eV_per_atom": -0.395, "energy_above_hull_meV_per_atom": 85, "cohesive_energy_eV_per_atom": 3.77, "band_gap_eV": 0.09, "gap_is_direct": false, "least_direct_gap_eV": 0.24, "density_g_per_cm3": 5.28, "volume_Å3_per_atom": 25.21, "magnetic_order": "antiferromagnetic", "kind_of_order_is_decided_in_this_method": true, "net_moment_μB_per_formula_unit": 0.0, "dimensions_of_bonding": 3, "is_polar": false, "nearest_neighbours_Å": {"Ni–Se": 2.31, "V–Se": 2.38, "Ag–Se": 2.59}, "neighbours": {"Ag": "4 Se at 2.59 Å and 2 V at 3.01 Å [AgSe₄ tetrahedron, angles 99 to 118°]", "Ni": "4 Se at 2.31 Å and 2 V at 2.79 Å [NiSe₄ tetrahedron]", "V": "4 Se at 2.38 Å, 2 Ni at 2.79 Å and 4 Ag at 3.01 Å [VSe₄ tetrahedron, angles 105 to 112°]", "Se": "1 Ni at 2.31 Å, 1 V at 2.38 Å and 2 Ag at 2.59 Å"}, "lowest_mixture_of_other_formulas": [{"formula": "Ag2Se", "space_group": "P2_12_12_1", "share_of_atoms": 0.375, "formation_energy_eV_per_atom": -0.125, "structure_is_from": "the Materials Project"}, {"formula": "V5Se8", "space_group": "C2/m", "share_of_atoms": 0.325, "formation_energy_eV_per_atom": -0.987, "structure_is_from": "the Materials Project"}, {"formula": "Ni3Se4", "space_group": "Fd-3m", "share_of_atoms": 0.263, "formation_energy_eV_per_atom": -0.378, "structure_is_from": "the Materials Project"}, {"formula": "NiSe2", "space_group": "Pa-3", "share_of_atoms": 0.037, "formation_energy_eV_per_atom": -0.346, "structure_is_from": "the Materials Project"}], "energy_above_that_mixture_meV_per_atom": 85}, "notes_on_the_results": {"notes": ["Through its 4 Se, Ag shares edges with 2 V, and corners with 4 Ag (Ag–Se–Ag 111°) and 4 Ni. Through its 4 Se, Ni shares edges with 2 V, and corners with 8 Ag. Through its 4 Se, V shares edges with 4 Ag and 2 Ni.", "The formation energy is relative to fcc Ag, ferromagnetic fcc Ni, bcc V and trigonal Se.", "In its magnetic order, a distortion shifts atoms by up to 0.08 Å, which is averaged out in the structure that is given. Before that averaging, half of V has 4 Se at 2.36 Å and half has 4 Se at 2.40 Å."]}, "run_times": {"relaxation_and_ground_state": ["The learned potential PET-OMat, first guess at the structure, which DFT may not use (8 atoms): 10 s on 4 vCPUs (AMD EPYC).", "r²SCAN+rVV10 single point, 6 runs (8 atoms): from 15 s (250 k-points, light settings) to 29 s (96 k-points, spin-polarised, light settings) on 4 vCPUs (AMD EPYC), summing to 2.2 min.", "r²SCAN+rVV10 single point, 13 runs (spin-polarised): from 20 s (8 atoms, 448 k-points) to 74 s (32 atoms, 108 k-points) on 16 vCPUs (AMD EPYC), summing to 8.5 min.", "r²SCAN+rVV10 relaxation (8 atoms, 180 k-points, spin-polarised, 4 steps): 68 s on 16 vCPUs (AMD EPYC).", "r²SCAN+rVV10 single point, 4 runs (8 atoms, spin-polarised, light settings): from 44 s (96 k-points) to 1.7 min (250 k-points) on 4 vCPUs (AMD EPYC), summing to 4.3 min.", "r²SCAN+rVV10 single point (8 atoms, 432 k-points, spin-polarised): 47 s on 16 vCPUs (AMD EPYC).", "r²SCAN+rVV10 relaxation, 3 runs (spin-polarised): from 31 s (8 atoms, 180 k-points, 7 steps) to 98 s (32 atoms, 54 k-points, 5 steps) on 16 vCPUs (AMD EPYC), summing to 3.5 min.", "r²SCAN+rVV10 single point with band energies, 2 runs (32 atoms, 108 k-points, spin-polarised): 77 s (bands at 12 k-points) and 1.9 min (bands at 40 k-points) on 16 vCPUs (AMD EPYC).", "Together these used 5.0 vCPU-hours."]}}